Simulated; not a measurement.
{"formula": "Rb2TiBr2Cl4", "space_group": "I4/mmm", "property": "orbital make-up of the electronic states", "method": {"name": "r²SCAN+rVV10, with Löwdin's projections of the states", "program": "our DFT code", "known_error": "In our tests on 61 crystals, our DFT code and VASP agreed within 0.05 eV on a centre and 1 point on a share nine times in ten, but another choice of orbitals often changes a share by 10 to 60% of itself, and typically moves a centre by 0.1 eV, or by 0.3 for an early metal's d and 0.7 for a metal's p."}, "notes": ["Our DFT code projects the states on free atoms' orbitals, made orthogonal by Löwdin's method, and our own script averages over energy, so counts and shares are approximate.", "A shell's centre is the mean energy of the middle 80% of its filled states, over all its element's atoms, and its marks are the means around their 10% and 90% points. Its count includes its share of the bonds, so a formally empty shell has one too.", "Energies are from the valence-band top, and states are counted down to −17 eV. A shell may have gaps between its marks, so its centre is a mean and needn't be a level. Weight in a distant band can pull a mark far out, and the centre too.", "The shares of the highest filled and the lowest empty state are means over any states that are degenerate with them. Those within 0.3 eV can differ, since a flatter band nearby can outweigh that state.", "The rest of the states lies in shells that aren't named, such as most elements' outer s, or in no orbital, as between the atoms. Most metals' empty p shells aren't projected on, so their neighbours' counts and shares take in part of that weight.", "These states are calculated without spin–orbit coupling, which would split Br 4p and Rb 4p.", "The remaining notes are on the crystal's structure and ground state.", "The gap of a halide in r²SCAN+rVV10 is typically 25 to 35% too narrow, by our tests."], "structure": {"cell": {"a": 7.101, "c": 10.058}, "sites": [["Rb", "4d", 0, 0.5, 0.25], ["Ti", "2a", 0, 0, 0], ["Br", "4e", 0, 0, 0.2507], ["Cl", "8h", 0.2332, 0.2332, 0]], "relaxed_in": "r²SCAN+rVV10", "starting_structure": "a calculated one, made by putting other elements into a structure from the Materials Project or the Crystallography Open Database and relaxing it with the learned potential PET-OMat"}, "values": {"filled_shells": {"Rb 4p": {"electrons_per_atom": 6.0, "centre_eV": -9.0, "lower_mark_eV": -9.0, "upper_mark_eV": -9.0}, "Ti 3d": {"electrons_per_atom": 2.4, "centre_eV": null, "lower_mark_eV": null, "upper_mark_eV": -2.0}, "Br 4p": {"electrons_per_atom": 5.5, "centre_eV": -1.26, "lower_mark_eV": -2.8, "upper_mark_eV": -0.3}, "Cl 3p": {"electrons_per_atom": 5.5, "centre_eV": -1.95, "lower_mark_eV": -3.2, "upper_mark_eV": -0.6}}, "shares_within_0.3_eV_of_the_valence_band_top_percent": {"Br 4p": 60, "Cl 3p": 39, "the rest": 1}, "shares_within_0.3_eV_of_the_conduction_band_bottom_percent": {"Ti 3d": 82, "Cl 3p": 11, "Br 4p": 5, "the rest": 3}, "shares_of_the_highest_filled_state_percent": {"Br 4p": 62, "Cl 3p": 38}, "shares_of_the_lowest_empty_state_percent": {"Ti 3d": 85, "Cl 3p": 7, "Br 4p": 3, "the rest": 4}}, "ground_state": {"method": "r²SCAN+rVV10", "program": "our DFT code", "energy_above_hull_meV_per_atom": 3, "magnetic_order": "none"}, "notes_on_the_results": {"notes": ["Part of Ti 3d lies far down, among the s bands, which pull its lower mark down to −7.7 eV, and can pull its centre too, which comes out at −2.70 eV, so neither is given as a value.", "The highest energy at which Rb 4p holds most of the states is −8.93 eV, and the next band begins 4.85 eV above that.", "The remaining notes are on the crystal's structure and ground state.", "The crystal's relaxation began in space group Fmmm with 9 atoms in the primitive cell, and ended within 0.03 Å of the higher symmetry of space group I4/mmm."]}, "run_times": {"this_property": ["Our DFT code, r²SCAN+rVV10 single point with density of states (9 atoms, 5×5×5 k-mesh, 11×11×11 k-mesh for the density of states): 32 s on 16 vCPUs (Intel Xeon)."]}}